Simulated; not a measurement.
{"formula": "Y3Cu4Si4", "space_group": "Immm", "property": "electric field gradients and quadrupole couplings", "method": {"name": "r²SCAN", "program": "dft", "known_error": "In our tests on 74 crystals, 83 quadrupole couplings of various elements lay typically 10% from the measured ones, and within 25% four times in five, though small ones can be far off."}, "notes": ["The gradients are for atoms at rest. Vzz is the tensor's principal value of largest size. A coupling is the size of eQVzz/h, for the isotope's tabulated quadrupole moment Q (Stone, IAEA, INDC(NDS)-0833, 2021). A site's number counts its element's sites in the structure's order."], "caution": "Some of these results are doubtful; see the notes after them.", "values": {"sites": {"Y1": {"Vzz_1e21_V_per_m2": 3.77, "asymmetry": 0.57}, "Y2": {"Vzz_1e21_V_per_m2": 3.44, "asymmetry": 0.08}, "Cu": {"Vzz_1e21_V_per_m2": -2.04, "asymmetry": 0.61, "Vzz_axis": "at 47° to its shortest bond (to Si)", "isotope": "63Cu", "quadrupole_coupling_size_MHz": 10.8, "highest_NQR_line_MHz": 5.75}, "Si1": {"Vzz_1e21_V_per_m2": 1.97, "asymmetry": 0.82}, "Si2": {"Vzz_1e21_V_per_m2": 2.9, "asymmetry": 0.71}}}, "structure": {"cell": {"a": 4.129, "b": 6.526, "c": 13.664}, "sites": [["Y", "2a", 0, 0, 0], ["Y", "4j", 0.5, 0, 0.3696], ["Cu", "8l", 0, 0.3107, 0.3315], ["Si", "4h", 0, 0.1842, 0.5], ["Si", "4i", 0, 0, 0.2162]], "relaxed_in": "r²SCAN", "starting_structure": "a calculated one from the Materials Project"}, "ground_state": {"method": "r²SCAN", "program": "dft", "energy_above_hull_meV_per_atom": 13, "magnetic_order": "none"}, "notes_on_the_results": {"notes": ["By Löwdin's projections, Cu's d orbitals hold 9.70 electrons, and dxy + dx²−y² − (dxz + dyz)/2 − dz² is +0.01, with z along the axis of Vzz. These counts move charge from anions to cations, so they compare only between sites with like neighbours, and to about 0.03 electron. A positive imbalance makes Vzz more positive, but uneven p orbitals, which aren't counted, often outweigh it.", "At Y1, Y2, Si1 and Si2, a coarser mesh of k-points may change the gradient by up to a quarter, or by 0.04 × 10²¹ V/m² where it is small.", "Where the asymmetry is near 1, Vzz's sign and axis say little."]}, "run_times": {"this_property": ["r²SCAN single point with electric field gradients (11 atoms, 1,080 k-points): 13 s on 16 vCPUs (AMD EPYC).", "r²SCAN single point with electric field gradients (11 atoms, 480 k-points): 18 s on 4 vCPUs (Intel Xeon).", "r²SCAN single point (11 atoms, 480 k-points): 27 s on 4 vCPUs (Intel Xeon).", "Together these used 6.5 vCPU-minutes."]}}